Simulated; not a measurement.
{"formula": "Sc3AgAl", "space_group": "Cmcm", "property": "plasma frequency and Fermi velocity", "method": {"name": "r²SCAN", "program": "The DFT code and BoltzTraP2 26.3.1", "known_error": "In our tests on 28 metals, its plasma frequencies missed the measured ones by 13% in the median and were mostly too high, most of all in the magnets Fe and FeSn, at 1.7 and 2.6 times the measured."}, "notes": ["BoltzTraP2 interpolated the bands from 8410 irreducible k-points. The sums over the Fermi surface are at 300 K, without spin–orbit coupling. The plasma frequency is Drude's, unscreened. All electrons are taken to have one mean free path λ, which isn't calculated. Correlations that make electrons heavier are left out.", "These are the figures of the magnetic order that is given, and can change much with that order.", "The remaining notes are on the crystal's structure and ground state.", "r²SCAN can give a metal moments that are too large, or that the real one lacks, and can choose the wrong order."], "caution": "The crystal's structure or ground state is in some doubt; see the notes after the results.", "values": {"plasma_frequency_eV": 2.72, "rms_fermi_velocity_1e5_m_per_s": 2.89, "resistivity_times_mean_free_path_1e-16_ohm_m2": 21.9, "lowest_plasma_frequency_eV": 1.83, "highest_plasma_frequency_eV": 3.07, "resistivity_times_mean_free_path_along_best_axis_1e-16_ohm_m2": 17.9, "resistivity_times_mean_free_path_along_worst_axis_1e-16_ohm_m2": 37.6, "spin_polarisation_of_current_percent": -6}, "structure": {"cell": {"a": 4.826, "b": 18.032, "c": 4.826}, "sites": [["Sc", "4c", 0, 0.0583, 0.25], ["Sc", "4c", 0, 0.2494, 0.25], ["Sc", "4c", 0, 0.439, 0.25], ["Ag", "4c", 0, 0.6539, 0.25], ["Al", "4c", 0, 0.8464, 0.25]], "relaxed_in": "r²SCAN", "starting_structure": "a calculated one from the Alexandria database"}, "ground_state": {"method": "r²SCAN", "program": "dft", "energy_above_hull_meV_per_atom": 48, "magnetic_order": "ferromagnetic", "kind_of_order_is_decided_in_this_method": false}, "notes_on_the_results": {"notes": ["The plasma frequency is 3.07 eV along c, 3.06 along a and 1.83 along b, with a root mean square of 2.72.", "The resistivity times λ is 17.9 × 10⁻¹⁶ Ω m² along c, 18.3 along a and 37.6 along b, with a harmonic mean of 21.9.", "The mean plasma frequency is 1.86 eV for the majority spin and 1.98 eV for the minority spin, which add in squares. In these sums the two spins have 0.45 and 0.26 states per eV and atom, with root-mean-square velocities of 2.50 and 3.46 × 10⁵ m/s. With one relaxation time, the current's spin polarisation is 6%, in favour of the minority spin.", "The remaining notes are on the crystal's structure and ground state.", "The magnetic order is undecided, since the lowest states are too close to rank with confidence."]}, "run_times": {"this_property": ["r²SCAN single point with band energies, 27 runs (10 atoms, 400 k-points, spin-polarised): from 19 s (bands at 79 k-points) to 49 s (bands at 701 k-points) on 16 vCPUs (AMD EPYC), summing to 17 min.", "BoltzTraP2, band interpolation and Boltzmann transport, 5 runs (10 atoms): from 4 s (16 bands, 79 irreducible k-points) to 51 s (16 bands, 2,996 irreducible k-points) on 4 vCPUs (Intel Xeon), summing to 73 s.", "BoltzTraP2, band interpolation and Boltzmann transport (10 atoms, 16 bands, 8,410 irreducible k-points): 5.4 min on 32 vCPUs (AMD EPYC).", "Together these used 7.4 vCPU-hours."]}}